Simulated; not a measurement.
{"formula": "DyP5", "space_group": "P2_1/m", "property": "elastic stiffness", "method": {"name": "r²SCAN, from the stresses under strains of about 1% with the atoms relaxed, at 0 K", "program": "our DFT code", "known_error": "In our tests of r²SCAN on semiconductors and insulators without moments, the bulk modulus was typically 6% from the measured one (167 crystals), and the shear modulus 4%, mostly too high (57)."}, "notes": ["The constants are the independent ones, in Voigt's notation, with x along a and y in the plane of a and b.", "The first three moduli are a polycrystal's, as Hill's means of Reuss's and Voigt's bounds, and they give the sound speeds and the Debye temperature. The hydrostatic bulk modulus is a single crystal's, in the limit of zero pressure. The minimum conductivity is Cahill's estimate of what vibrations alone would carry in the same solid fully disordered, at high temperature, and isn't the crystal's.", "An elastically stable crystal can still have unstable vibrations.", "With 4f held in the core, any softening from those electrons' order or their response to a strain is left out. In our tests on 19 such crystals of trivalent lanthanides, eight of them elements, the bulk modulus was typically 4% from the measured one.", "The remaining notes are on the crystal's structure and ground state.", "Dy is calculated as trivalent, with its 4f electrons held in the core, so their moment and levels are left out. Its PAW file is pslibrary's, regenerated with an added f projector that was set by agreement with VASP."], "caution": "The crystal's structure or ground state is in some doubt; see the notes after the results.", "structure": {"cell": {"a": 4.958, "b": 9.404, "c": 5.356, "beta": 102.34}, "sites": [["Dy", "2e", 0.0034, 0.25, 0.3476], ["P", "2e", 0.2795, 0.25, 0.8942], ["P", "4f", 0.2875, 0.529, 0.4035], ["P", "4f", 0.3845, 0.5921, 0.045]], "relaxed_in": "r²SCAN", "starting_structure": "a calculated one from the Materials Project"}, "values": {"bulk_modulus_GPa": 71.3, "shear_modulus_GPa": 47.0, "young_modulus_GPa": 116, "poisson_ratio": 0.23, "elastically_stable": true, "elastic_constants_GPa": {"C11": 116, "C12": 38.8, "C13": 35.1, "C22": 179, "C23": 36.7, "C33": 150, "C44": 40.8, "C55": 44.9, "C66": 45.2, "C15": -16.8, "C25": 0.5, "C35": -14.0, "C46": -6.0}, "density_g_per_cm3": 4.32, "hydrostatic_bulk_modulus_GPa": 68.7, "bulk_modulus_bounds_GPa": [68.7, 74.0], "shear_modulus_bounds_GPa": [45.5, 48.4], "universal_anisotropy_index": 0.4, "bulk_over_shear_modulus": 1.52, "young_moduli_along_x_y_z_GPa": [98.0, 160, 133], "linear_compressibilities_along_x_y_z_per_TPa": [6.69, 3.16, 4.71], "longitudinal_sound_speed_km_per_s": 5.57, "transverse_sound_speed_km_per_s": 3.3, "mean_sound_speed_km_per_s": 3.65, "debye_temperature_K": 398, "minimum_lattice_thermal_conductivity_W_per_m_K": 0.91}, "ground_state": {"method": "r²SCAN", "program": "our DFT code", "energy_above_hull_meV_per_atom": 0, "magnetic_order_without_4f_moments": "none"}, "notes_on_the_results": {"notes": ["The remaining notes are on the crystal's structure and ground state.", "In r²SCAN, a gap as narrow as this crystal's is often half the real one, or less."]}, "run_times": {"this_property": ["Our DFT code, r²SCAN relaxation in a fixed cell for the elastic constants, 8 runs (12 atoms, 1,456 k-points): from 1.7 min (5 steps) to 4.0 min (6 steps) on 16 vCPUs (AMD EPYC), summing to 23 min."]}}